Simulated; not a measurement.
{"formula": "Sr4AsS2Cl", "space_group": "I4/mmm", "property": "effective masses", "method": {"name": "r²SCAN+rVV10 without spin–orbit coupling or phonons, as the bare bands' conductivity masses, averaged over each edge's carriers at 300 K", "program": "The DFT code and BoltzTraP2 26.3.1", "known_error": "In our tests against HSE06 with spin–orbit coupling, r²SCAN's mean masses were 8% off for the electrons of 12 semiconductors and 13% off for the holes of nine, which were mostly too light."}, "notes": ["A carrier's mass is the harmonic mean over directions.", "The distance to the next band is the least at one k-point, among the states within 0.1 eV of the edge.", "Spin–orbit coupling splits a degenerate valence top, and can make the holes' density-of-states mass lighter.", "Coordinates of k are in the reciprocal axes of the conventional cell.", "The remaining notes are on the crystal's structure and ground state.", "The gap in r²SCAN+rVV10 is typically 20 to 30% too narrow, by our tests."], "structure": {"cell": {"a": 6.095, "c": 12.298}, "sites": [["Sr", "4c", 0, 0.5, 0], ["Sr", "4e", 0, 0, 0.2421], ["As", "2a", 0, 0, 0], ["S", "4d", 0, 0.5, 0.25], ["Cl", "2b", 0, 0, 0.5]], "relaxed_in": "r²SCAN+rVV10", "starting_structure": "a calculated one from the Alexandria database"}, "values": {"electron_mass_mₑ": 0.41, "electron_masses_by_direction_mₑ": {"in the ab plane": 0.38, "along c": 0.47}, "electron_density_of_states_mass_mₑ": 0.75, "effective_density_of_conduction_states_at_300_K_per_cm3": 1.6e+19, "conduction_bottom_at": "Γ", "distance_to_the_next_conduction_band_eV": 0.0, "hole_mass_mₑ": 0.58, "hole_masses_by_direction_mₑ": {"in the ab plane": 0.47, "along c": 1.1}, "hole_density_of_states_mass_mₑ": 0.97, "effective_density_of_valence_states_at_300_K_per_cm3": 2.4e+19, "valence_top_at": "zone-boundary point k = (0, 0, 1)", "distance_to_the_next_valence_band_eV": 0.0}, "ground_state": {"method": "r²SCAN+rVV10", "program": "dft", "energy_above_hull_meV_per_atom": 16, "magnetic_order": "none"}, "notes_on_the_results": {"notes": ["Two bands meet at the valence top, to within 5 meV."]}, "run_times": {"this_property": ["r²SCAN+rVV10 single point with band energies (8 atoms, 36 k-points, bands at 30 k-points): 7 s on 4 vCPUs (Intel Xeon).", "r²SCAN+rVV10 single point with band energies, 5 runs (8 atoms, 36 k-points): from 5 s (bands at 106 k-points) to 20 s (bands at 320 k-points) on 16 vCPUs (Intel Xeon), summing to 52 s.", "BoltzTraP2, band interpolation and Boltzmann transport (8 atoms, 6 bands, 484 irreducible k-points): 15 s on 4 vCPUs (AMD EPYC).", "Together these used 15 vCPU-minutes."]}}